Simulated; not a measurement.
{"formula": "NaFe4Sb12", "space_group": "Im-3", "property": "Mössbauer parameters", "of": {"nucleus": "121Sb"}, "method": {"name": "r²SCAN", "program": "dft", "known_error": "In our tests its isomer shifts missed 16 measured ones by 0.5 mm/s on average, and its quadrupole couplings missed 83 measured ones of various elements, three of them Sb's, by 10% in the median."}, "notes": ["The parameters are for atoms at rest. Velocities are for the γ ray of 37.13 keV. The coupling is eQVzz, for the ground level's tabulated quadrupole moment Q of −543 mb (Stone, IAEA, INDC(NDS)-0833, 2021).", "The hyperfine field rests on the calculated magnetic order, leaves out its orbital and dipolar parts, and isn't given as a value. At Sb in Pd₂MnSb it was 15% too large (Phys. Rev. C 13, OSTI 7362589).", "The isomer shift is against InSb, from the density at the nucleus by a straight line that is fitted to the measured shifts of 16 sites. In our tests that line put InSb itself at +0.47 mm/s, and not at zero. How well it ranks similar crystals hasn't been tested.", "Spin–orbit coupling is left out, which can move the gradients at and beside Sb. In our tests it moved some heavy elements' by next to nothing, and Bi's in Bi₂Se₃ by over half.", "The gradients are those of the magnetic state, whose order, uneven filling of the orbitals or slight distortion can give a site a gradient or an asymmetry that the structure's symmetry forbids.", "The remaining notes are on the crystal's structure and ground state.", "r²SCAN puts the magnetic metals Cr, Fe and Co too low in energy beside many of their compounds, so one that has been made can seem unstable, most of all where that element is among its competing phases.", "r²SCAN can give a metal moments that are too large, or that the real one lacks, and can choose the wrong order."], "structure": {"cell": {"a": 9.22}, "sites": [["Na", "2a", 0, 0, 0], ["Fe", "8c", 0.25, 0.25, 0.25], ["Sb", "24g", 0, 0.1587, 0.3376]], "relaxed_in": "r²SCAN", "starting_structure": "a calculated one from the Materials Project"}, "values": {"sites": {"Sb": {"isomer_shift_mm_per_s": -0.74, "quadrupole_coupling_mm_per_s": 8.03, "Vzz_1e21_V_per_m2": -18.3, "asymmetry": 0.52, "Vzz_axis": "along ⟨100⟩", "contact_hyperfine_field_T": null}}}, "ground_state": {"method": "r²SCAN", "program": "dft", "energy_above_hull_meV_per_atom": 37, "magnetic_order": "antiferromagnetic"}, "notes_on_the_results": {"notes": ["At Sb the calculation gives a contact hyperfine field of zero.", "By Löwdin's projections, Sb's valence shell holds 1.72 s and 3.38 p electrons, of which the p orbital along the axis of Vzz holds 1.23 electrons, and the two across it 1.07 each on average. These counts move charge from anions to cations, so they compare only between sites with like neighbours, and to about 0.03 electron. In our tests an imbalance of under 0.2 electron followed the gradient poorly. In a few test crystals an s electron was worth about −19 mm/s of shift, and a p electron +1."]}, "run_times": {"this_property": ["r²SCAN single point with electric field gradients, 2 runs (34 atoms, spin-polarised): 49 s (128 k-points) and 50 s (5×5×5 k-mesh) on 16 vCPUs (AMD EPYC).", "r²SCAN single point (34 atoms, 128 k-points, spin-polarised): 75 s on 16 vCPUs (AMD EPYC).", "Together these used 46 vCPU-minutes."]}}